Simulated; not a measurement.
{"property": "core-level binding energies and their shifts (XPS)", "surface": "hydroxylated monoclinic HfO₂(-111), with 2.3 terminal OH and 2.3 bridging OH per nm²", "species": "What this step leaves on the surface.", "step": "Co-reactant's ligand exchange, on hydroxylated monoclinic HfO₂(-111), with 2.3 terminal OH and 2.3 bridging OH per nm²: first Zr(NMe₂)₄ binds at O–H and loses NMe₂ as HNMe₂; and in this step H₂O replaces the grafted group's NMe₂ with OH, releasing HNMe₂", "equation": "O–Zr(NMe₂)₃* + H₂O → O–Zr(NMe₂)₂(OH)* + HNMe₂", "notation": "A star marks what is bound to the surface. The atoms before a grafted atom count the surface's hydrogens that its ligands have taken, and it may be bonded to more. NMe₂ is dimethylamido.", "molecules": ["Zr(NMe₂)₄, tetrakis(dimethylamido)zirconium (TDMAZ)", "H₂O, water", "HNMe₂, dimethylamine"], "structure_from": "r²SCAN+rVV10 in our DFT code relaxed it, after a search with a learned potential. In that functional the step's energy is -0.71 eV, where a negative one is downhill. That doesn't show that the step occurs, and the product may have lower forms.", "series": ["Core levels after a step on several surfaces: first Zr(NMe₂)₄ binds at X–H and loses NMe₂ as HNMe₂; and in this step H₂O replaces the grafted group's NMe₂ with OH, releasing HNMe₂, changing the surface", "Core levels after a step on hydroxylated monoclinic HfO₂(-111), with 2.3 terminal OH and 2.3 bridging OH per nm²: first M(NMe₂)₄ binds at O–H and loses NMe₂ as HNMe₂; and in this step H₂O replaces the grafted group's NMe₂ with OH, releasing HNMe₂, changing the central atom M", "Core levels after a step on hydroxylated monoclinic HfO₂(-111), with 2.3 terminal OH and 2.3 bridging OH per nm²: first ZrL₄ binds at O–H and loses L as HL; and in this step H₂O replaces the grafted group's L with OH, releasing HL, changing the ligand L", "Core levels after a step on hydroxylated monoclinic HfO₂(-111), with 2.3 terminal OH and 2.3 bridging OH per nm²: first a precursor of Zr binds at O–H and loses NMe₂ as HNMe₂; and in this step H₂O replaces the grafted group's NMe₂ with OH, releasing HNMe₂, changing the rest of the precursor"], "slab": "The slab was cut from the bulk crystal, with 3 trilayers, of which the lowest is held. Water was split on it, at places that were sought with the learned potential PET-MAD and ranked in r²SCAN+rVV10. Its back has the same ending, which is held too. Here its cell has 79 O, 36 Hf, 24 H, Zr, 4 C and 2 N in all, on 1.31 nm², which makes 0.76 of the added species per nm². A terminal OH can lean over to bridge two Hf at almost no change of energy, so an adsorbate can move it. On the like face of ZrO₂ every OH is bridging.", "definition": "A binding energy is the energy that takes one electron out of that atom's core shell, with the other electrons relaxed and the nuclei held, as in the main line of an X-ray photoelectron spectrum (XPS). It counts from the clean face's vacuum level, with the substrate's own lines held where they are on the clean face, as spectra are aligned in practice. A measured spectrum counts from the sample's Fermi level, and so lies several eV lower, so it's the distances between the lines here, the substrate's included, that compare with one. A shift is this line less the other, so that a positive one is a higher binding energy. Its initial-state part is the change in the depth of the shell's Kohn–Sham level without a hole, and its final-state part is the rest, which is negative where the hole is better screened. Satellites, multiplets and vibrations are left out.", "method": "Plane-wave PAW DFT in VASP 6.6.1, in r²SCAN, HSE06 and PBEsol, all on that one structure, with a cutoff of 450 eV, real-space projectors, Gaussian smearing of 0.05 eV, the Γ point, and the Coulomb kernel cut off across the vacuum. The PAW files are O, Hf_sv_GW, H, Zr_sv, C and N_GW. Each energy is the difference of two self-consistent total energies, with and without the hole (ΔSCF). The hole is spherical and has no spin, and the rest of the core is frozen. The runs have no spin. The electron leaves the slab. Our own classical correction turns the thin slab, with a hole in every cell, into a thick solid with one hole. It treats the hole as a charge in a layered dielectric (after Komsa and Pasquarello, Phys. Rev. Lett. 110, 095505, 2013), whose permittivity is the slab's own answer to a field in r²SCAN. With a hole the bands' fillings are held, with few or no empty bands, so VASP's warnings of too few bands and of their order are expected. The energy is minimised until a step gains under 3 meV, or for at most 16 steps (twice, if those still gain over 30), in PBEsol from the ground state's orbitals, and then in each other functional from the last one's. That aims at the state which grows out of the ground state, though where the hole pulls an empty level down, electrons can drift into it. Charges are Bader's, from critic2, and count the hole's own. They're only a rough guide to a shift, since a hole makes its atom's basin swell, and the border between two atoms of one element moves easily. So a species' gain of Bader electrons overstates what the hole draws from the slab, most of all where its atom is bonded to the surface. A bond here is a distance within about 0.4 Å of the sum of two covalent radii.", "scale": "The calculation gives only differences, so each functional is made to match one measured line of each element, which no shift depends on: Zr 3d5/2 at 178.8 eV from the Fermi level in zirconium (as given by the X-Ray Data Booklet), with HSE06 made to match r²SCAN on ZrCl4 gas instead; N 1s at 405.52 eV in NH3 gas (as given by Jana and Herbert, 2023); O 1s at 539.9 eV in H2O gas (as given by Ozaki et al., 2016); C 1s at 290.84 eV in CH4 gas (as given by Wang and Chong, 2025); Hf 4f7/2 at 14.2 eV from the Fermi level in hafnium (as given by the X-Ray Data Booklet), with HSE06 made to match r²SCAN on HfCl4 gas instead. ", "known_errors": "Our lab check was on OH, water and small molecules on oxides, half of them on TiO₂. r²SCAN missed 14 measured shifts between two lines of one element in one sample by 0.30 eV on average, or 11% of their mean size (HSE06 by 0.31 eV and PBEsol by 0.29 eV), and by 1.1 at most, and had the right sign in 14 of the 14 of 0.2 eV or more. It missed 4 distances between lines of unlike elements by 0.34 eV on average, or 0.16% (HSE06 by 0.26 eV and PBEsol by 0.53 eV), and by 0.5 at most. That met our own marks. It had no case like this one, with such a species on this sort of substrate, so these values' errors may be larger. A transition metal's own line in a compound is less sure: r²SCAN missed 6 measured shifts of Ti, Cr, Fe and Co between gases by 0.45 eV on average, or 18% (HSE06 by 0.30 eV). The scale of Zr and Hf is set in a metallic crystal, and carries over to other materials less well. On such scales r²SCAN's binding energies of gases were off from measurements by -0.1 to +0.1 eV for Sn, -1.2 to -0.3 eV for Ti, -1.1 to -0.3 eV for Cr, +0.3 to +0.4 eV for Fe and +0.2 to +0.9 eV for Co (at most 0.3%), and no other element was tested. A distance between such a line and another element's has that error too, and shifts between like compounds should be surer. On the molecules by which we chose the PAW files, r²SCAN's shifts differed on average from those of all-electron PySCF, whose whole core relaxes, by 0.05 eV for Zr (2%; 4 molecules; 0.05 eV in the final-state part alone), 0.04 eV for N (1%; 8 molecules; 0.02 eV in the final-state part alone), 0.03 eV for O (2%; 8 molecules; 0.05 eV in the final-state part alone), 0.05 eV for C (1%; 10 molecules; 0.03 eV in the final-state part alone) and 0.04 eV for Hf (2%; 3 molecules; 0.25 eV in the final-state part alone). In tests on a few insulators and semiconductors, a line moved by 0.03 eV on average and 0.16 at most with the holes twice as far apart, at the same coverage (21 holes, in PBEsol); by 0.03 eV on average and 0.10 at most with a thicker slab (9 holes, in PBEsol); by 0.01 eV on average and 0.08 at most with a finer k-mesh (15 holes, in PBEsol); by 0.03 eV on average and 0.13 at most with a cutoff of 600 eV and exact projectors (9 holes, in r²SCAN). Between our thin slabs of one compound, the distance of the substrate's own lines from each other varies by up to about 0.4 eV (0.7 in SrTiO₃). No shift of a surface species from a free molecule was checked against measurements, and such a one also has the error of the face's vacuum level. The lines are for this coverage, and include the field of the species in the other cells. In three PBEsol tests outside metals, a quarter of the coverage moved a line by 0.14 to 0.37 eV, or 14 to 27% of the species' change to the vacuum level. A line also depends on its structure: bonds 0.02 Å shorter moved one molecule's Hf 4f by 0.22 eV.", "substrate": {"about": "Its own lines are of a hole on one atom near the clean slab's middle, which is only 5 Å under its outermost atoms, moved by their initial-state shifts to the mean of that element's atoms there.", "binding_energy_eV": {"Hf 4f7/2": {"r²SCAN": 21.33, "HSE06": 21.31, "PBEsol": 20.97}, "O 1s": {"r²SCAN": 535.2, "HSE06": 535.2, "PBEsol": 535.35}}, "standard_deviation_of_those_atoms'_levels_in_r²SCAN_eV": {"Hf": 0.05, "O": 0.21}, "electronic_permittivity_in_the_slab's_middle_in_r²SCAN": 4.5, "change_of_the_vacuum_level_from_the_clean_face's_in_r²SCAN_eV": -0.68}, "lines": [{"line": "Zr 3d5/2", "atom": "Zr1", "which_is": "Zr in C4H13N2OZr, bonded to O and 2 N, and to 2 O of the surface", "atoms_like_it_with_itself": 1, "bond_lengths_ang": {"O": [1.96], "N": [2.18, 2.21], "surface O": [1.94, 2.18]}, "height_over_the_clean_face's_outermost_heavy_atom_ang": 0.9, "binding_energy_eV": {"r²SCAN": 186.19, "HSE06": 186.2, "PBEsol": 185.88}, "shifts": [{"from": "free Zr(NMe2)4's Zr bonded to 4 N", "eV": {"r²SCAN": 0.97, "HSE06": 0.98, "PBEsol": 0.95}, "initial-state_part_in_r²SCAN_eV": 1.58, "final-state_part_in_r²SCAN_eV": -0.61}], "in_r²SCAN": {"bader_charge_without_and_with_the_hole_e": [2.5, 2.49], "species'_gain_of_bader_electrons_with_the_hole": 0.43, "correction_for_the_hole's_images_already_included_eV": 2.66}}, {"line": "N 1s", "atom": "N2", "which_is": "N in C4H13N2OZr, bonded to 2 C and Zr, and to Hf of the surface", "atoms_like_it_with_itself": 2, "bond_lengths_ang": {"C": [1.47, 1.48], "Zr": [2.18], "surface Hf": [2.37]}, "height_over_the_clean_face's_outermost_heavy_atom_ang": 0.6, "binding_energy_eV": {"r²SCAN": 403.1, "HSE06": 403.2, "PBEsol": 403.25}, "shifts": [{"from": "free Zr(NMe2)4's N bonded to 2 C and Zr", "eV": {"r²SCAN": 0.26, "HSE06": 0.33, "PBEsol": 0.24}, "initial-state_part_in_r²SCAN_eV": 1.24, "final-state_part_in_r²SCAN_eV": -0.98}], "in_r²SCAN": {"bader_charge_without_and_with_the_hole_e": [-1.3, -1.21], "species'_gain_of_bader_electrons_with_the_hole": 0.24, "range_of_the_like_atoms'_initial-state_shifts_from_this_one_eV": [0.0, 0.13], "correction_for_the_hole's_images_already_included_eV": 2.64}}, {"line": "O 1s", "atom": "O3", "which_is": "O in C4H13N2OZr, bonded to H and Zr", "atoms_like_it_with_itself": 1, "bond_lengths_ang": {"H": [0.95], "Zr": [1.96]}, "height_over_the_clean_face's_outermost_heavy_atom_ang": 2.8, "binding_energy_eV": {"r²SCAN": 536.63, "HSE06": 536.61, "PBEsol": 536.66}, "shifts": [{"from": "the substrate's own line", "eV": {"r²SCAN": 1.43, "HSE06": 1.42, "PBEsol": 1.32}, "initial-state_part_in_r²SCAN_eV": 0.17, "final-state_part_in_r²SCAN_eV": 1.26}, {"from": "free H2O's O bonded to 2 H", "eV": {"r²SCAN": -3.27, "HSE06": -3.29, "PBEsol": -3.24}, "initial-state_part_in_r²SCAN_eV": -0.19, "final-state_part_in_r²SCAN_eV": -3.08}], "in_r²SCAN": {"bader_charge_without_and_with_the_hole_e": [-1.31, null], "species'_gain_of_bader_electrons_with_the_hole": 0.24, "correction_for_the_hole's_images_already_included_eV": 2.9}}, {"line": "C 1s", "atom": "C4", "which_is": "C in C4H13N2OZr, bonded to 3 H and N", "atoms_like_it_with_itself": 4, "bond_lengths_ang": {"H": [1.09, 1.1, 1.1], "N": [1.48]}, "height_over_the_clean_face's_outermost_heavy_atom_ang": 1.1, "binding_energy_eV": {"r²SCAN": 290.28, "HSE06": 290.33, "PBEsol": 290.23}, "shifts": [{"from": "free Zr(NMe2)4's C bonded to 3 H and N (the mean of 8 such atoms, at 290.89 eV in r²SCAN, which lie from 290.81 to 290.98)", "eV": {"r²SCAN": -0.61, "HSE06": -0.58, "PBEsol": -0.64}, "initial-state_part_in_r²SCAN_eV": 0.59, "final-state_part_in_r²SCAN_eV": -1.2}], "in_r²SCAN": {"bader_charge_without_and_with_the_hole_e": [0.19, -0.84], "species'_gain_of_bader_electrons_with_the_hole": 0.2, "range_of_the_like_atoms'_initial-state_shifts_from_this_one_eV": [-0.06, 0.13], "correction_for_the_hole's_images_already_included_eV": 2.68}}, {"line": "Hf 4f7/2", "atom": "Hf5", "which_is": "surface Hf bonded to 6 O, and to N of the species", "atoms_like_it_with_itself": 2, "bond_lengths_ang": {"O": [2.08, 2.1, 2.11, 2.11, 2.21, 2.28], "species N": [2.37]}, "height_over_the_clean_face's_outermost_heavy_atom_ang": -1.8, "binding_energy_eV": {"r²SCAN": 21.33, "HSE06": 21.33, "PBEsol": 20.96}, "shifts": [{"from": "the substrate's own line", "eV": {"r²SCAN": 0.01, "HSE06": 0.03, "PBEsol": -0.01}, "initial-state_part_in_r²SCAN_eV": 0.01, "final-state_part_in_r²SCAN_eV": 0.0}], "in_r²SCAN": {"bader_charge_without_and_with_the_hole_e": [2.64, 2.76], "range_of_the_like_atoms'_initial-state_shifts_from_this_one_eV": [0.0, 0.06], "correction_for_the_hole's_images_already_included_eV": 2.39}}, {"line": "O 1s", "atom": "O6", "which_is": "surface O bonded to 3 Hf, and to Zr of the species", "atoms_like_it_with_itself": 1, "bond_lengths_ang": {"Hf": [2.21, 2.23, 2.28], "species Zr": [2.18]}, "height_over_the_clean_face's_outermost_heavy_atom_ang": -1.2, "binding_energy_eV": {"r²SCAN": 535.21, "HSE06": 535.23, "PBEsol": 535.34}, "shifts": [{"from": "the substrate's own line", "eV": {"r²SCAN": 0.0, "HSE06": 0.04, "PBEsol": -0.01}, "initial-state_part_in_r²SCAN_eV": -0.03, "final-state_part_in_r²SCAN_eV": 0.03}], "in_r²SCAN": {"bader_charge_without_and_with_the_hole_e": [-1.37, -0.84], "correction_for_the_hole's_images_already_included_eV": 2.46}}, {"line": "O 1s", "atom": "O7", "which_is": "surface O bonded to Hf, and to Zr of the species", "atoms_like_it_with_itself": 1, "bond_lengths_ang": {"Hf": [2.05], "species Zr": [1.94]}, "hydrogen_bonds": ["accepted from O, 1.90 Å from the H"], "height_over_the_clean_face's_outermost_heavy_atom_ang": 0.0, "binding_energy_eV": {"r²SCAN": 534.91, "HSE06": 534.9, "PBEsol": 535.04}, "shifts": [{"from": "the substrate's own line", "eV": {"r²SCAN": -0.29, "HSE06": -0.29, "PBEsol": -0.3}, "initial-state_part_in_r²SCAN_eV": -0.3, "final-state_part_in_r²SCAN_eV": 0.01}], "in_r²SCAN": {"bader_charge_without_and_with_the_hole_e": [-1.25, -0.76], "correction_for_the_hole's_images_already_included_eV": 2.55}}], "agreement_of_the_functionals": {"shifts_whose_sign_they_agree_on": 6, "shifts_whose_sign_they_disagree_on": 0, "other_shifts_within_0.1_eV_of_zero_in_one_or_more": 2, "their_mean_span": "0.05 eV, or 6% of the shifts' mean size"}, "clean_face's_top_atoms'_binding_energies_in_r²SCAN_eV": ["O bonded to H and Hf, 0.0 Å deep: 535.96", "Hf bonded to 7 O, 1.9 Å deep: 21.28", "Hf bonded to 7 O, 2.2 Å deep: 21.59", "O bonded to H and 2 Hf, 0.6 Å deep: 536.22", "O bonded to 3 Hf, 1.3 Å deep: 534.75", "O bonded to 3 Hf, 1.2 Å deep: 535.15", "Hf bonded to 6 O, 1.9 Å deep: 21.52", "O bonded to 4 Hf, 2.8 Å deep: 535.51", "O bonded to 3 Hf, 2.0 Å deep: 534.75", "O bonded to 3 Hf, 1.7 Å deep: 535.11", "O bonded to 3 Hf, 3.2 Å deep: 535.19"], "structure": {"about": "In Å, with z along the outward normal. The atoms with lines are numbered, and the rest of the species and the slab's nearest atoms follow.", "cell_ang": [[11.87, 0.0, 0.0], [-4.945, 11.033, 0.0], [0.0, 0.0, 25.0]], "atoms": ["Zr1 0.00 0.00 0.00", "N2 1.10 -1.86 -0.27", "O3 -0.27 -0.15 1.93", "C4 2.34 -1.28 0.29", "Hf5 0.97 -1.97 -2.63", "O6 0.54 0.13 -2.11", "O7 -1.74 0.01 -0.84", "C 0.72 -3.03 0.54", "H -0.29 -3.34 0.31", "H 0.78 -2.79 1.61", "H 1.40 -3.87 0.35", "H 2.59 -0.34 -0.22", "H 2.24 -1.10 1.37", "H 3.19 -1.95 0.12", "C 1.89 2.37 0.88", "N 0.83 2.04 -0.09", "C -0.37 2.82 0.32", "H 2.74 1.70 0.76", "H 2.25 3.39 0.74", "H 1.51 2.27 1.90", "H -1.22 2.65 -0.35", "H -0.68 2.55 1.33", "H -0.16 3.89 0.30", "H -0.42 -0.27 2.87", "H -2.63 -1.65 -1.09", "Hf -1.59 0.51 -2.82", "O 1.00 -2.15 -4.70", "O 2.07 -3.75 -2.80", "O 2.99 -1.35 -2.59", "O -0.32 -3.55 -2.05", "H 3.77 2.05 -1.11", "O 3.25 1.31 -1.51", "Hf 1.45 2.14 -2.38", "O 3.84 -3.85 -0.88", "O -1.10 -1.45 -3.44", "O 0.38 4.02 -2.08", "H 4.68 -3.93 -0.43", "O -0.33 2.09 -3.60", "H -1.93 5.69 -1.12", "O -2.65 2.35 -2.60", "O -3.56 -0.04 -2.87", "O 4.48 3.61 -0.84", "O 2.42 1.11 -3.95", "O -2.46 4.93 -1.50", "O -3.13 -2.39 -1.49", "Hf -1.41 3.94 -3.11", "H 5.31 3.57 -0.35", "Hf 4.05 -3.18 -2.82"]}, "run_times": ["the ground state of a slab in VASP, in PBEsol and then r²SCAN and then HSE06, with its answer to a field (146 atoms): 3,559 s on 16 vCPUs (AMD EPYC).", "a core hole of a slab in VASP, in PBEsol and then r²SCAN and then HSE06, 7 runs (146 atoms): 2,160 to 3,935 s each on 16 vCPUs (AMD EPYC, Intel Xeon)."]}